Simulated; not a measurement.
{"formula": "CdAlSbSe", "space_group": "R3m", "property": "band gap under pressure", "method": {"name": "r²SCAN+rVV10, from cells of slightly less and more volume with the shape and atoms relaxed, at 0 K", "program": "dft", "known_error": "In our tests of r²SCAN on nine mostly stiff crystals without moments, the gap's dE/d ln V was on average 1.0 eV from the measured one and its dE/dP 7 meV per GPa, though a soft crystal's error per GPa can be many times that."}, "notes": ["The slopes leave out spin–orbit coupling, which can change them.", "The remaining notes are on the crystal's structure and ground state.", "Without spin–orbit coupling, a narrow gap in r²SCAN+rVV10 of a compound of Sb, Te, Hg or Tl can be too wide as well as too narrow.", "With spin–orbit coupling a gap in r²SCAN+rVV10 is usually too narrow, so it needn't be nearer the real one than the gap without."], "values": {"gap_slope_with_pressure_meV_per_GPa": 44.5, "gap_slope_with_log_volume_eV": -2.44, "least_direct_gap_slope_with_log_volume_eV": -2.44, "hydrostatic_bulk_modulus_GPa": 54.8}, "structure": {"cell": {"a": 4.331, "c": 21.154}, "sites": [["Cd", "3a", 0, 0, 0], ["Al", "3a", 0, 0, 0.4951], ["Sb", "3a", 0, 0, 0.8693], ["Se", "3a", 0, 0, 0.3805]], "relaxed_in": "r²SCAN+rVV10", "starting_structure": "a calculated one, made by putting other elements into a structure from the Materials Project or the Crystallography Open Database and relaxing it with the learned potential PET-OMat"}, "ground_state": {"method": "r²SCAN+rVV10", "program": "dft", "energy_above_hull_meV_per_atom": 0, "band_gap_eV": 0.89, "band_gap_with_spin_orbit_eV": 0.7, "magnetic_order": "none"}, "notes_on_the_results": {"notes": ["With 2% less and more volume (steps of 0.02 in ln V), and the shape and atoms relaxed, the pressure changes by +1.14 and −1.05 GPa, which is a bulk modulus of 54.8 GPa. Each 1% of volume changes a by 0.35% and c by 0.30%.", "The r²SCAN+rVV10 gap changes by +48 meV when squeezed and by −50 meV when stretched, so dE/d ln V is −2.44 eV and dE/dP is 44.5 meV per GPa.", "The gap stays direct, so the least direct gap has nearly the same slope."]}, "run_times": {"this_property": ["r²SCAN+rVV10 relaxation in a fixed cell, 5 runs (4 atoms, 392 k-points): from 10 s (1 step) to 36 s (5 steps) on 4 vCPUs (AMD EPYC), summing to 1.9 min.", "r²SCAN+rVV10 single point with band energies, 3 runs (4 atoms, 196 k-points, bands at 39 k-points): 13 s each on 4 vCPUs (Intel Xeon), summing to 39 s.", "Together these used 10 vCPU-minutes."]}}